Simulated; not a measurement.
{"formula": "Li2GaH5", "space_group": "I4_1/amd", "property": "spin–orbit splittings at the band edges", "method": {"name": "r²SCAN with spin–orbit coupling", "program": "dft", "known_error": "In our tests on 11 semiconductors with no atom heavier than tellurium, r²SCAN's split-off energies were typically 5% under the measured ones (in Carrier and Wei, arXiv:cond-mat/0403409), while its gaps are usually too narrow, and its spin splittings have had only one test against measurement (Sakano et al., arXiv:1205.3005)."}, "notes": ["The bands, and so the gap, were made self-consistent with spin–orbit coupling, with no atom moved.", "The crystal has an inversion, which with time reversal keeps every level twofold, so no band's spins are split.", "Coordinates of k are in the reciprocal axes of the conventional cell.", "The remaining notes are on the crystal's structure and ground state.", "The gap in r²SCAN is typically 20 to 30% too narrow, by our tests."], "structure": {"origin_choice": 2, "cell": {"a": 5.344, "c": 11.648}, "sites": [["Li", "8c", 0, 0, 0], ["Ga", "4b", 0, 0.25, 0.375], ["H", "4a", 0, 0.75, 0.125], ["H", "16h", 0, 0.0075, 0.2974]], "relaxed_in": "r²SCAN", "starting_structure": "a calculated one from the Alexandria database"}, "values": {"r²SCAN_gap_without_the_coupling_eV": 4.0, "r²SCAN_gap_with_the_coupling_eV": 4.0, "valence_top_at": "zone-boundary point k = (0.5, 0, 0.5)", "conduction_bottom_at": "Γ", "valence_spin_splitting_meV": 0, "valence_spin_splitting_coefficient_α_eV_Å": 0, "conduction_spin_splitting_meV": 0, "conduction_spin_splitting_coefficient_α_eV_Å": 0}, "ground_state": {"method": "r²SCAN", "program": "dft", "energy_above_hull_meV_per_atom": 31, "magnetic_order": "none"}, "notes_on_the_results": {"notes": ["Without the coupling, neither edge is a threefold level that lies clear of the other bands, so no split-off energy is given."]}, "run_times": {"this_property": ["r²SCAN+SOC single point with band energies (16 atoms, 75 k-points, with a search for the band edges over many further k-points): 6 s on 16 vCPUs (Intel Xeon)."]}}